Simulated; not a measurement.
{"film": "amorphous In–Zn oxide (In:Zn = 1:1)", "defect": "one H in an oxygen vacancy", "method": "Plane-wave PAW DFT in VASP 6.6.1, with the potentials In_d, Ga_d_GW, Zn, O and H, at 450 eV, in a periodic amorphous cell of about 72 metal atoms, made self-consistent at the one k-point (¼, ¼, ¼). Each run begins with a rough one in PBEsol, which in a charged cell gives a BRMIX warning, as it starts from neutral atoms. Every run is a single point at a structure that r²SCAN relaxed in our DFT code, in a cell that a learned potential had quenched. A defect's structure is a minimum from a search about one site. It needn't be the lowest there, nor its charge the stable one. The cell has one defect for about 100 O, and a uniform background cancels any charge. Its O are matched to the perfect film's by the least movement, which also names any vacant site, and a distance from the defect is from the nearest of that site and its H. r²SCAN and LAK are meta-GGAs, and HSE06 is a screened hybrid. A quadrupole coupling, as NMR sees it, is C_Q = eQV_zz/h, where V_zz is the largest principal value in size of the electric field gradient at the nucleus, with the atoms at rest and no spin. η is that tensor's asymmetry, from 0 to 1, and near 1 the sign of C_Q means little. Q is 2.85783 for ²H, −25.58 for ¹⁷O, 772 for ¹¹⁵In, 107 for ⁷¹Ga and 122 for ⁶⁷Zn, in mb (Pyykkö, Mol. Phys. 116, 1328, 2018), the last good to 8%. The cores are frozen, so their polarisation is left out. The atoms described are any H, any hydroxyl's O, the nearest metal to any H on metal and, where electrons are trapped, the nearby metal or pair of metals whose spheres gain most s electrons in r²SCAN. Beside an H, those must also match the metals that hold the electrons in our DFT code. If that leaves no O or no metal, the most changed one is added, which is that within 4 Å whose 1s level the defect moves most, up or down. In, Ga and Zn count as bonded to O within 2.65, 2.35 and 2.5 Å, and to H within 2.45, 2.2 and 2.25, and H to O within 1.3.", "film's_making": "The film is modelled by 7 cubic, periodic and stoichiometric cells of 162 atoms, with no surface and no hydrogen of their own. A learned potential cooled each from a melt, at 10 K/ps from 1,900 to 700 K, at no pressure. 5 more of this film's cells were dropped for beginning to crystallise. r²SCAN relaxed the cells to zero pressure, though a cube keeps a shear stress of about 1 GPa, and aged them: it put a vacancy (neutral, and +2) or a proton at each O, or a hydride beside each metal atom, relaxed, undid that and relaxed again, and kept any form that was over 0.04 eV lower with no O–O or metal–metal bond. A wider search can still find lower ones. A sputtered or ALD film isn't made so, and its structure may differ.", "known_errors": "Against PySCF's r²SCAN with all electrons in 11 small molecules, the gradients at In, Ga and Zn were on average 10 to 12% too small with the usual potentials, and 2 to 4% with semicore ones, which free the next s and p shells. With either they were about 4% too small at O, and 3% too large at H. In four cells of amorphous InGaZnO₄, semicore potentials raised In's by 10%, Ga's by 9% and Zn's by 4%. No value here is corrected for that. In five defects' cells with the usual potentials, a cutoff of 600 eV or four k-points moved an element's in r²SCAN by under 1% on average. No larger cell was tried, and no second code has repeated a film.", "lab_check": "Against seven measured couplings of Zn, Ga and O in crystalline oxides and hydroxides, r²SCAN's median miss was 20%, which misses our bar of 15%, LAK's 20% and HSE06's 18%. r²SCAN's were 20 to 26% too small at three Ga, 43% at the one Zn, and up to 17% too large at three O. With semicore potentials, which we tried afterwards, its median miss was 18%. We found none at In or H, or in a film.", "series": "Quadrupole couplings: single H atoms in oxygen vacancies in amorphous In–Zn oxide (In:Zn = 1:1)", "cell": {"name": "cell 7, site 151", "atoms_with_no_defect": "In36 Zn36 O90", "side_Å": 12.81, "film's_density_g/cm³": 6.32}, "charge": "+1", "hydrogen_is": "H on metal", "metals_about_the_vacant_site_in_the_perfect_film": "InZn3", "atoms_within_4_Å_of_the_defect_or_described_below,_by_their_numbers_in_this_cell,_xyz_in_Å": "the vacant site: 0.13 0.48 0.15; H 161: 0.00 0.00 0.00; In 23: 1.27 -0.20 1.40; Zn 47: 0.29 -1.42 -1.16; Zn 46: -1.97 0.13 0.16; O 84: -1.98 1.94 -0.54; O 76: 2.84 0.86 0.25; O 105: -0.50 -1.16 2.51; O 158: 0.33 -2.82 0.16; O 137: -2.50 -1.65 0.07; O 107: -0.48 -1.13 -2.82; Zn 59: 0.23 2.92 2.04; O 143: 1.46 1.31 2.81; O 150: 2.16 -1.45 -1.93; Zn 41: 2.88 0.36 -1.64; O 101: 2.77 -1.62 1.27; In 31: -1.39 -2.90 1.35; O 104: 0.85 3.53 -1.44; O 155: -2.95 0.85 1.83; In 15: -1.62 0.41 3.46; Zn 67: -2.67 2.78 1.31; Zn 43: 2.77 -2.58 -0.44; O 148: 1.76 3.77 1.28; O 142: -1.15 3.98 1.13; In 26: -1.19 3.93 -1.10; Zn 61: 3.31 2.79 0.45", "about_this_form": ["The film doesn't go back once this defect is undone, so its changes include a lasting rearrangement."], "nuclei": [{"nucleus": "²H of atom 161", "is": "an H on metal", "neighbours_(and_how_many_O_each_metal_has)": "Zn at 1.86 Å (3 O), In at 1.91 Å (4 O), Zn at 1.98 Å (3 O); nearest O at 2.81 and 2.83 Å", "C_Q_MHz": {"r²SCAN": -0.03, "LAK": -0.031, "HSE06": -0.032}, "η": {"r²SCAN": 0.91, "LAK": 0.91, "HSE06": 0.85}}, {"nucleus": "¹⁷O of atom 84", "is": "the most changed O within 4 Å", "neighbours_(and_how_many_O_each_metal_has)": "Zn at 1.93 Å (4 O), Zn at 1.94 Å (3 O), Zn at 2.15 Å (4 O), In at 2.22 Å (5 O)", "from_the_defect_Å": 2.66, "in_the_perfect_film": "Zn at 1.89 Å (4 O), Zn at 1.96 Å (4 O), In at 2.11 Å (5 O)", "moved_from_there_Å": 0.72, "in_the_perfect_film_in_r²SCAN": {"C_Q_MHz": -4.43, "η": 0.52}, "C_Q_MHz": {"r²SCAN": -3.44, "LAK": -3.27, "HSE06": -3.64}, "η": {"r²SCAN": 0.58, "LAK": 0.54, "HSE06": 0.56}}, {"nucleus": "⁶⁷Zn of atom 47", "is": "the nearest metal to an H on metal", "neighbours": "O at 1.85, 1.93 and 2.02 Å; H at 1.86 Å; nearest metal Zn at 2.84 Å", "from_the_defect_Å": 1.86, "in_the_perfect_film": "O at 1.88, 1.97, 2.03 and 2.10 Å; nearest metal Zn at 2.89 Å", "moved_from_there_Å": 0.29, "in_the_perfect_film_in_r²SCAN": {"C_Q_MHz": -21.9, "η": 0.27}, "C_Q_MHz": {"r²SCAN": -31.1, "LAK": -31.2, "HSE06": -32.6}, "η": {"r²SCAN": 0.67, "LAK": 0.66, "HSE06": 0.63}}], "other_atoms_within_4_Å": {"columns": "the atom (and its neighbours), its distance from the defect in Å, C_Q in MHz in the perfect film in r²SCAN, the same here in r²SCAN, LAK and HSE06, and η here in r²SCAN", "rows": ["In 23 (4 O and 1 H, was 5 O) 1.83 237 131 131 139 0.76", "Zn 46 (3 O and 1 H, was 4 O) 1.98 -21.0 -37.0 -37.4 -39.1 0.78", "O 76 (In2Zn2) 2.74 1.12 -0.73 -0.71 -0.71 0.75", "O 105 (In3Zn) 2.81 2.16 2.48 2.37 2.60 0.14", "O 158 (InZn2) 2.84 -3.54 3.46 3.23 3.64 0.84", "O 137 (In2Zn) 3.00 5.26 5.19 4.83 5.47 0.30", "O 107 (InZn2) 3.08 1.99 2.75 2.57 2.90 0.47", "Zn 59 (4 O) 3.08 -18.1 50.6 51.5 50.5 0.23", "O 143 (InZn3, was InZn2) 3.09 3.49 -3.47 -3.29 -3.66 0.59", "O 150 (Zn4) 3.24 -2.06 2.15 2.09 2.17 0.59", "Zn 41 (4 O) 3.28 16.7 17.4 17.8 17.8 0.78", "O 101 (In2Zn2) 3.45 2.65 2.68 2.57 2.78 0.28", "In 31 (6 O) 3.49 134 162 161 172 0.22", "O 104 (In2Zn, was In2Zn2) 3.51 -2.71 5.26 4.85 5.53 0.56", "O 155 (In2Zn2) 3.53 -3.66 -3.62 -3.46 -3.83 0.30", "In 15 (5 O) 3.75 -194 -86 -84 -90 0.32", "Zn 67 (4 O) 3.80 21.2 34.9 35.6 35.1 0.27", "Zn 43 (4 O) 3.81 14.5 -13.5 -13.7 -13.9 0.79", "O 148 (InZn3) 3.84 -2.99 2.90 2.84 3.03 0.82", "O 142 (In2Zn2) 3.85 2.05 -1.77 -1.73 -1.86 0.56", "In 26 (5 O) 3.90 228 -292 -288 -310 0.94", "Zn 61 (4 O) 3.94 -15.5 17.0 17.5 17.2 0.91"]}, "run_times": ["r²SCAN ground state, with core levels and field gradients, in VASP, 2 runs (162 atoms): 746 to 1,007 s each on 16 vCPUs (AMD EPYC, Intel Xeon).", "LAK ground state, with core levels and field gradients, in VASP (162 atoms): 787 s on 16 vCPUs (Intel Xeon).", "HSE06 ground state, with core levels and field gradients, in VASP (162 atoms): 2,870 s on 16 vCPUs (Intel Xeon)."]}